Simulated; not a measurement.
{"formula": "K2FeP2O7", "space_group": "P-42_1m", "property": "band gap", "method": {"name": "HSE06, without phonons or spin–orbit coupling", "program": "dft", "known_error": "In our tests on 44 magnetic insulators of 3d metals, HSE06 missed the measured gap, mostly an edge of absorption, by 0.7 eV on average, and was usually too wide."}, "notes": ["Excitations within a partly filled d shell can absorb light far below this gap.", "The remaining notes are on the crystal's structure and ground state.", "r²SCAN+U can choose the wrong magnetic order, or give one to a crystal that really has none."], "caution": "The crystal's structure or ground state is in some doubt; see the notes after the results.", "structure": {"cell": {"a": 8.118, "c": 5.511}, "sites": [["K", "4e", 0.1656, 0.6656, 0.4897], ["Fe", "2a", 0, 0, 0], ["P", "4e", 0.3665, 0.8665, 0.0389], ["O", "2c", 0, 0.5, 0.863], ["O", "4e", 0.3643, 0.8643, 0.7675], ["O", "8f", 0.0763, 0.2068, 0.8385]], "relaxed_in": "r²SCAN+U (U = 2.5 eV on Fe)", "starting_structure": "a measured one from the Crystallography Open Database"}, "values": {"band_gap_eV": 4.26, "gap_type": "direct", "valence_top_at": "Z", "conduction_bottom_at": "Z", "least_direct_gap_eV": 4.26, "sizes_of_the_largest_moments_within_atomic_spheres_μB": {"Fe": 3.39}}, "ground_state": {"method": "r²SCAN+U", "program": "dft", "energy_above_hull_meV_per_atom": 0, "band_gap_eV": 3.4, "magnetic_order": "antiferromagnetic"}, "notes_on_the_results": {"notes": ["The conduction bands are as low at Γ, to within 0.01 eV.", "The remaining notes are on the crystal's structure and ground state.", "Learned potentials relaxed some other structures of this formula and put them higher, and DFT didn't calculate them, so one may still be lower."]}, "run_times": {"this_property": ["HSE06 single point with band energies (24 atoms, 16 k-points, bands at 2 k-points, spin-polarised): 63 s on 16 vCPUs (AMD EPYC)."]}}